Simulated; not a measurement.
{"formula": "CoAl", "space_group": "Pm-3m", "property": "surface energy and work function", "of": {"face": "(1 0 0)", "terminations": ["Co, with Al at 1.44 Å beneath it as cut", "Al, with Co at 1.44 Å beneath it as cut"]}, "method": {"name": "r²SCAN on a slab", "program": "dft", "known_error": "In our r²SCAN tests on four faces of Fe and Ni, work functions were 0.25 to 1.0 eV too low, and Fe's mean surface energy matched measurement; other magnets' are untested."}, "notes": ["The slab was started in the crystal's magnetic order, and no other was tried at the face.", "The surface stress is rough: in our test on one face of a metal, it went from 0.8 to 1.9 N/m with the mesh and the thickness.", "The moments are sizes, for each element's outermost atoms, however deep those lie. Each is within a sphere whose radius is about 0.4 of its atom's shortest bond, so a change in that bond at the face changes the value by that alone.", "The cut breaks 50.7 Co–Al (2.45 Å), 12.7 Al–Al (2.88 Å) and 12.7 Co–Co (2.88 Å) bonds per nm², for the two new faces together.", "The slab's two sides differ, so its energy and stress are their means, and any pair of numbers is in the order of the terminations.", "The slab is bare and stoichiometric. A learned potential (PET-OMat) chose its cut and starting positions, from which r²SCAN relaxed it, with its middle held. A reconstruction may have been missed, and no other thickness was tried.", "The remaining notes are on the crystal's structure and ground state.", "r²SCAN can give a metal moments that are too large, or that the real one lacks, and can choose the wrong order."], "caution": "Some of these results are doubtful; see the notes after them.", "values": {"mean_surface_energy_J_per_m2": 2.91, "work_function_eV": [4.2, 3.93], "mean_tensile_surface_stress_averaged_over_directions_N_per_m": 2.4, "outer_atoms_move_out_from_slab_middle_A": [{"Co": 0.06}, {"Al": -0.03}], "moment_within_spheres_of_topmost_atoms_μB": [{"Co": 1.74}, {"Co": 0.47}], "their_moment_within_spheres_in_the_crystal_μB": [{"Co": 0.59}, {"Co": 0.59}]}, "structure": {"cell": {"a": 2.834}, "sites": [["Co", "1a", 0, 0, 0], ["Al", "1b", 0.5, 0.5, 0.5]], "relaxed_in": "r²SCAN", "starting_structure": "a calculated one from the Materials Project", "slab": {"atoms": 16, "thickness_A": 11.5, "surface_cell": {"a": 3.97, "b": 3.97, "gamma": 90.0}}}, "ground_state": {"method": "r²SCAN", "program": "dft", "energy_above_hull_meV_per_atom": 0, "magnetic_order": "antiferromagnetic"}, "notes_on_the_results": {"notes": ["The final run leaves forces of up to 0.49 eV/Å, so the slab isn't fully relaxed.", "The final run lies 0.13 J/m² below the end of the relaxation, so it may be in another state of its spins or orbitals, in which the atoms weren't relaxed.", "Another cut of this face gives 3.06 J/m².", "The remaining notes are on the crystal's structure and ground state.", "In its magnetic order, a distortion strains the crystal by up to 1.7%, which is averaged out in the structure that is given."]}, "run_times": {"this_property": ["The learned potential PET-OMat, first guess at the structure, which DFT may not use (4 atoms): 14 s on 4 vCPUs (Intel Xeon).", "The learned potential PET-OMat, screening and relaxations of candidate slabs, 3 runs (at most 96 atoms): from 29 s (1 face) to 66 s (7 faces) on 16 vCPUs, summing to 2.1 min.", "r²SCAN relaxation in a fixed cell, 4 runs (spin-polarised, cell with vacuum): from 99 s (12 atoms, 130 k-points, 4 steps) to 11 min (28 atoms, 60 k-points, 5 steps) on 16 vCPUs, summing to 23 min.", "r²SCAN relaxation in a fixed cell (28 atoms, 60 k-points, spin-polarised, cell with vacuum, 7 steps): 16 min on 32 vCPUs (AMD EPYC).", "r²SCAN single point, 6 runs (spin-polarised): from 42 s (8 atoms, 2,300 k-points) to 7.7 min (28 atoms, 112 k-points, cell with vacuum) on 16 vCPUs (AMD EPYC), summing to 20 min.", "r²SCAN single point, 3 runs (4 atoms, spin-polarised): from 17 s (4,508 k-points) to 64 s (4,480 k-points) on 4 vCPUs (AMD EPYC), summing to 1.8 min.", "r²SCAN relaxation in a fixed cell, with its SCF unconverged (28 atoms, 60 k-points, spin-polarised, cell with vacuum, 2 steps): 38 min on 16 vCPUs (AMD EPYC).", "Together these used 31 vCPU-hours.", "These runs were for 5 cuts of its faces together."]}}